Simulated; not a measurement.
{"formula": "Y4CuGa", "space_group": "C2/c", "property": "magnetic ground state among collinear orders", "method": {"name": "r²SCAN", "program": "dft", "known_error": "On metals with no moment on V to Ni or in an f shell in our tests, it told rightly whether a magnet has a net moment or is an antiferromagnet in 4 of 7, gave moments to 7 of 18 that have no magnetic order, and made weak magnets' moments several times too large. Its competing phases and elements may have used any of our builds. Put on one zero, their energies agreed within 0.13 meV per atom in nine of ten, but about one magnetic run in fifty ended in another state."}, "notes": ["The moments are spins alone, and a site's is that within a sphere whose radius is about 0.4 of its atom's shortest bond.", "A label such as Y1 counts that element's sites, in the structure's order.", "The polarisation is averaged over about 0.1 eV."], "caution": "Some of these results are doubtful; see the notes after them.", "values": {"magnetic_order": "ferromagnetic", "kind_of_order_is_decided_in_this_method": false, "net_moment_μB_per_formula_unit": 1.3, "magnetisation_T": 0.094, "site_moments_μB": {"Y1": 0.12, "Y2": 0.1, "Ga": -0.06}, "spin_polarisation_at_fermi_level_percent": 26, "list_of_orders": [{"order": "parallel spins", "energy_meV_per_magnetic_atom": 0}, {"order": "no moments", "energy_meV_per_magnetic_atom": 24}]}, "structure": {"cell": {"a": 8.994, "b": 13.599, "c": 6.355, "beta": 124.27}, "sites": [["Y", "8f", 0.1268, 0.1868, 0.0998], ["Y", "8f", 0.2079, 0.4361, 0.2926], ["Cu", "4e", 0, 1.0009, 0.25], ["Ga", "4e", 0, 0.6286, 0.25]], "relaxed_in": "r²SCAN", "starting_structure": "a calculated one from the Alexandria database"}, "ground_state": {"method": "r²SCAN", "program": "dft", "energy_above_hull_meV_per_atom": 93}, "notes_on_the_results": {"notes": ["A rougher run with slight opposed spins ended close enough in energy to parallel spins that those may not be the lowest, so the kind of order isn't decided.", "By their coarse meshes of k-points, the list's energies can be several meV off.", "DFT often gives a metal weak moments that the real one lacks, so this one's may not be real.", "This is the lowest state found from seven collinear starts. The list's distances and energies, per Y, are from rougher runs with fewer k-points, on the structure relaxed from parallel spins. With the two compared states relaxed and with the full k-points, the best other state lies 22 meV per Y higher. One rougher run, whose opposed spins are slight within the atomic spheres, ended 7.9 meV per Y above parallel spins, and isn't counted among the other states. So parallel spins may lead by less or not at all."]}}